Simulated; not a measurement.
{"formula": "AcCdBiO", "space_group": "P4/nmm", "property": "orbital make-up of the electronic states", "method": {"name": "r²SCAN+rVV10, with Löwdin's projections of the states", "program": "our DFT code", "known_error": "In our tests on 61 crystals, our DFT code and VASP agreed within 0.05 eV on a centre and 1 point on a share nine times in ten, but another choice of orbitals often changes a share by 10 to 60% of itself, and typically moves a centre by 0.1 eV, or by 0.3 for an early metal's d and 0.7 for a metal's p."}, "notes": ["Our DFT code projects the states on free atoms' orbitals, made orthogonal by Löwdin's method, and our own script averages over energy, so counts and shares are approximate.", "A shell's centre is the mean energy of the middle 80% of its filled states, over all its element's atoms, and its marks are the means around their 10% and 90% points. Its count includes its share of the bonds, so a formally empty shell has one too.", "What a shell has below the lowest energy that is counted, as in the 2s bands of N, O and F, is left out, so its count can be short.", "In our tests against measurement (in arXiv:1505.05245 and arXiv:2007.11150), r²SCAN put the d states of Zn and Cd 1.6 to 3.2 eV too high.", "Energies are from the valence-band top, and states are counted down to −12 eV, or −17 for Cd 4d and Bi 6s. A shell may have gaps between its marks, so its centre is a mean and needn't be a level. Weight in a distant band can pull a mark far out, and the centre too.", "The shares of the highest filled and the lowest empty state are means over any states that are degenerate with them. Those within 0.3 eV can differ, since a flatter band nearby can outweigh that state.", "The d shell of Ac is wide enough to take in part of the neighbours' states, so its weight in the filled states can be too high.", "The f shell of Ac is empty in the free atom, so its count is mixed in from other states, and its weight in the filled states depends much on the projection.", "r²SCAN puts the empty f levels of Ac too low, so their share of the lowest empty states can be too high.", "These states are calculated without spin–orbit coupling, which would split Bi 6p, and could mix or swap the make-up of the band edges.", "The remaining notes are on the crystal's structure and ground state.", "The ground state's two gaps alone don't show whether spin–orbit coupling has inverted the bands.", "Without spin–orbit coupling, the gap in r²SCAN+rVV10 of a compound of Pb, Bi or Po can be far wider than the real one, as it is in PbTe and Bi₂Te₃.", "With spin–orbit coupling a gap in r²SCAN+rVV10 is usually too narrow, unless the bands are inverted, so it needn't be nearer the real one than the gap without."], "caution": "Some of these results are doubtful; see the notes after them.", "values": {"filled_shells": {"Ac 6d": {"electrons_per_atom": 1.3, "centre_eV": -4.16, "lower_mark_eV": -7.9, "upper_mark_eV": -1.7}, "Ac 5f": {"electrons_per_atom": 0.4, "centre_eV": -3.66, "lower_mark_eV": -7.5, "upper_mark_eV": -1.4}, "Cd 4d": {"electrons_per_atom": 10.0, "centre_eV": -9.44, "lower_mark_eV": -9.9, "upper_mark_eV": -9.1}, "Bi 6s": {"electrons_per_atom": 1.7, "centre_eV": -11.15, "lower_mark_eV": -11.7, "upper_mark_eV": -7.4}, "Bi 6p": {"electrons_per_atom": 4.1, "centre_eV": -2.43, "lower_mark_eV": -5.1, "upper_mark_eV": -0.8}, "O 2p": {"electrons_per_atom": 4.6, "centre_eV": -4.16, "lower_mark_eV": -4.9, "upper_mark_eV": -3.3}}, "shares_within_0.3_eV_of_the_valence_band_top_percent": {"Bi 6p": 79, "Ac 6d": 8, "Ac 5f": 4, "O 2p": 4, "Cd 4d": 2, "the rest": 3}, "shares_within_0.3_eV_of_the_conduction_band_bottom_percent": {"Ac 6d": 34, "Bi 6p": 6, "O 2p": 4, "Bi 6s": 4, "Ac 5f": 4, "Cd 4d": 1, "the rest": 47}, "shares_of_the_highest_filled_state_percent": {"Bi 6p": 81, "Ac 6d": 7, "O 2p": 5, "Cd 4d": 2, "Ac 5f": 2, "the rest": 2}, "shares_of_the_lowest_empty_state_percent": {"Bi 6s": 22, "Bi 6p": 17, "Ac 6d": 2, "Ac 5f": 1, "the rest": 57}}, "structure": {"origin_choice": 2, "cell": {"a": 4.466, "c": 10}, "sites": [["Ac", "2c", 0.25, 0.25, 0.3836], ["Cd", "2a", 0.75, 0.25, 0], ["Bi", "2c", 0.25, 0.25, 0.804], ["O", "2b", 0.75, 0.25, 0.5]], "relaxed_in": "r²SCAN+rVV10", "starting_structure": "a calculated one from the Alexandria database"}, "ground_state": {"method": "r²SCAN+rVV10", "program": "our DFT code", "energy_above_hull_meV_per_atom": 0, "magnetic_order": "none"}, "notes_on_the_results": {"notes": ["The rest of the states lies in shells that aren't named, such as most elements' outer s, or in no orbital, as between the atoms. At the conduction-band bottom it is so large that the named shells are a poor description. Most metals' empty p shells aren't projected on, so their neighbours' counts and shares take in part of that weight."]}, "run_times": {"this_property": ["Our DFT code, r²SCAN+rVV10 single point with density of states (8 atoms, 147 k-points, 1,014-point k-mesh for the density of states): 23 s on 16 vCPUs (Intel Xeon)."]}}